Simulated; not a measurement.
{"formula": "Pb3TeO4I2", "space_group": "Amm2", "property": "refractive index and optical absorption", "method": {"name": "r²SCAN with spin–orbit coupling, by independent particles, with the shift that would give HSE06's gap without the coupling, and without excitons, local fields or phonons", "program": "dft", "known_error": "In our tests it missed 15 measured gaps of compounds of Tl, Pb or Bi by 0.4 eV on average, mostly too low, and eight refractive indices were 4% too high."}, "notes": ["Each transition is smeared by 0.1 eV, which limits how well an onset is placed.", "Local fields, which are strong in a molecule or a molecular ion, would lower the index most along its bonds, and can halve the birefringence.", "In our tests on five halides of Tl or Pb, HSE06's gap with the coupling was 0.4 to 1.0 eV narrower than the measured one.", "The remaining notes are on the crystal's structure and ground state.", "The gap in r²SCAN is typically 20 to 30% too narrow, by our tests.", "With spin–orbit coupling a gap in r²SCAN is usually too narrow, so it needn't be nearer the real one than the gap without."], "values": {"refractive_index_at_long_wavelengths": 2.51, "electronic_permittivity": 6.29, "refractive_index_at_589_nm": 2.73, "refractive_index_at_589_nm_by_polarisation": {"along a": 2.8, "along b": 2.78, "along c": 2.59}, "birefringence_at_long_wavelengths": 0.152, "birefringence_at_589_nm": 0.214, "abbe_number": null, "onset_of_direct_absorption_at_1_per_μm_eV": 2.46, "onset_above_band_gap_eV": 0.29, "onset_of_direct_absorption_at_10_per_μm_eV": 3.2, "direct_absorption_at_589_nm_per_μm": 0, "efficiency_of_an_ideal_solar_cell_0.5_μm_thick_by_direct_absorption_percent": 11.6}, "structure": {"cell": {"a": 5.73, "b": 5.75, "c": 13.813}, "sites": [["Pb", "2a", 0, 0, 0], ["Pb", "2a", 0, 0, 0.3099], ["Pb", "2b", 0.5, 0, 0.5025], ["Te", "2b", 0.5, 0, 0.8463], ["I", "2a", 0, 0, 0.6542], ["I", "2b", 0.5, 0, 0.1651], ["O", "8f", 0.2712, 0.2274, 0.9036]], "relaxed_in": "r²SCAN", "starting_structure": "a calculated one, made by putting other elements into a structure from the Materials Project or the Crystallography Open Database and relaxing it with the learned potential PET-OMat"}, "ground_state": {"method": "r²SCAN", "program": "dft", "energy_above_hull_meV_per_atom": 0, "magnetic_order": "none"}, "notes_on_the_results": {"notes": ["Every transition is moved up by 0.45 eV, which without the coupling would make the least direct gap 2.98 eV, as in HSE06. The coupling narrows r²SCAN's least direct gap by 0.57 eV, to 1.96 eV, which the shift makes 2.41 eV. It narrows r²SCAN's band gap by 0.44 eV, and the same change turns the 2.61 eV in HSE06 into 2.17 eV.", "Some polarisation reaches 1 per μm at 2.41 eV, and at 2.63 eV all of them do, a spread of 0.22 eV. By axis, it is first reached at 2.48 eV along a, 2.41 eV along b and 2.63 eV along c.", "Up to 9 eV, the mean ε₂, smoothed by 0.1 eV, has a peak of 8.8 at 4.7 eV.", "The mean index rises by 0.2825 from 656 to 486 nm, for an Abbe number of 6.1, which doesn't count, since the crystal absorbs at or near those wavelengths.", "Sunlight (AM1.5G) offers 11.2 mA/cm² above the band gap of 2.17 eV, of which a film 500 nm thick on a mirror, with no reflection at its front, absorbs 6.8 by direct transitions. With only the radiative loss of a perfect absorber with that gap, a film's efficiency would be 11.6%.", "Without the coupling, by the same functional and shift, absorption would reach 1 per μm at 3.01 eV, which is 0.40 eV above its band gap of 2.61 eV; the index at 589 nm would be 2.60; the Abbe number would be 11.5; a film's efficiency would be 3.8%."]}, "run_times": {"this_property": ["r²SCAN single point (10 atoms, 200 k-points): 14 s on 4 vCPUs (AMD EPYC).", "HSE06 single point with band energies (10 atoms, 36 k-points, bands at 7 k-points): 13 s on 16 vCPUs (AMD EPYC).", "r²SCAN+SOC single point with band energies (10 atoms, 36 k-points, with a search for the band edges over many further k-points): 12 s on 16 vCPUs (AMD EPYC).", "r²SCAN+SOC single point with independent-particle optics (10 atoms, 75 k-points, 4,800-point k-mesh for the optics, 202 bands): 11 min on 16 vCPUs (AMD EPYC).", "r²SCAN single point with independent-particle optics (10 atoms, 75 k-points, 4,800-point k-mesh for the optics, 101 bands): 2.5 min on 16 vCPUs (AMD EPYC).", "r²SCAN single point with independent-particle optics (10 atoms, 72 k-points, 36-point k-mesh for the optics, 101 bands, k·p interpolation between the k-points): 87 s on 4 vCPUs (Intel Xeon).", "Together these used 3.8 vCPU-hours."]}}